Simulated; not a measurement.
{"formula": "Cs4VS4", "space_group": "P4_2/nmc", "property": "orbital make-up of the electronic states", "method": {"name": "r²SCAN+rVV10, with Löwdin's projections of the states", "program": "our DFT code", "known_error": "In our tests on 61 crystals, our DFT code and VASP agreed within 0.05 eV on a centre and 1 point on a share nine times in ten, but another choice of orbitals often changes a share by 10 to 60% of itself, and typically moves a centre by 0.1 eV, or by 0.3 for an early metal's d and 0.7 for a metal's p."}, "notes": ["Our DFT code projects the states on free atoms' orbitals, made orthogonal by Löwdin's method, and our own script averages over energy, so counts and shares are approximate.", "A shell's centre is the mean energy of the middle 80% of its filled states, over all its element's atoms, and its marks are the means around their 10% and 90% points. Its count includes its share of the bonds, so a formally empty shell has one too.", "Energies are from the valence-band top, and states are counted down to −17 eV. A shell may have gaps between its marks, so its centre is a mean and needn't be a level. Weight in a distant band can pull a mark far out, and the centre too.", "The shares of the highest filled and the lowest empty state are means over any states that are degenerate with them. Those within 0.3 eV can differ, since a flatter band nearby can outweigh that state.", "The rest of the states lies in shells that aren't named, such as most elements' outer s, or in no orbital, as between the atoms. Most metals' empty p shells aren't projected on, so their neighbours' counts and shares take in part of that weight.", "The empty d shell of Cs isn't projected on, so the other atoms' shares take in part of that weight.", "These states are calculated without spin–orbit coupling, which would split Cs 5p.", "The remaining notes are on the crystal's structure and ground state.", "Without a U, the gap in r²SCAN+rVV10 of a compound with moments on an open d shell can be several times too narrow.", "r²SCAN+rVV10 can choose the wrong magnetic order, or give one to a crystal that really has none."], "caution": "The crystal's structure or ground state is in some doubt; see the notes after the results.", "structure": {"origin_choice": 2, "cell": {"a": 9.471, "c": 7.192}, "sites": [["Cs", "8g", 0.25, 0.0321, 0.606], ["V", "2a", 0.75, 0.25, 0.75], ["S", "8g", 0.25, 0.5524, 0.0823]], "relaxed_in": "r²SCAN+rVV10", "starting_structure": "a calculated one from the Alexandria database"}, "values": {"filled_shells": {"Cs 5p": {"electrons_per_atom": 6.0, "centre_eV": -9.5, "lower_mark_eV": -9.8, "upper_mark_eV": -9.3}, "V 3d": {"electrons_per_atom": 3.7, "centre_eV": -2.96, "lower_mark_eV": null, "upper_mark_eV": -0.2}, "S 3p": {"electrons_per_atom": 5.0, "centre_eV": -2.76, "lower_mark_eV": -3.7, "upper_mark_eV": -1.7}}, "shares_within_0.3_eV_of_the_valence_band_top_percent": {"V 3d": 61, "S 3p": 32, "the rest": 7}, "shares_within_0.3_eV_of_the_conduction_band_bottom_percent": {"V 3d": 67, "S 3p": 25, "the rest": 7}, "shares_of_the_highest_filled_state_percent": {"V 3d": 58, "S 3p": 37, "the rest": 4}, "shares_of_the_lowest_empty_state_percent": {"V 3d": 68, "S 3p": 21, "the rest": 11}, "other_spins_edge_below_the_valence_band_top_eV": 1.56, "other_spins_edge_above_the_conduction_band_bottom_eV": 0.75, "top_and_bottom_have_opposite_spins": false}, "ground_state": {"method": "r²SCAN+rVV10", "program": "our DFT code", "energy_above_hull_meV_per_atom": 0, "magnetic_order": "ferromagnetic", "kind_of_order_is_decided_in_this_method": false}, "notes_on_the_results": {"notes": ["Part of V 3d lies far down, among the s bands, which pull its lower mark down to −5.5 eV, so that isn't given as a value.", "The highest energy at which Cs 5p holds most of the states is −9.17 eV, and the next band begins 5.10 eV above that.", "The remaining notes are on the crystal's structure and ground state.", "The magnetic order is undecided, since the lowest states are too close to rank with confidence. The spins lie 7.2 Å or more apart and hardly couple, so they would be paramagnetic at all but the lowest temperatures.", "The gap depends on the order: in r²SCAN+rVV10 and on the same k-points, another state, with opposed spins and no net moment, has a gap that is 0.16 eV wider."]}, "run_times": {"this_property": ["Our DFT code, r²SCAN+rVV10 single point with density of states (18 atoms, 36 k-points, 288-point k-mesh for the density of states, spin-polarised): 52 s on 16 vCPUs (AMD EPYC)."]}}